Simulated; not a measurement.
{"formula": "Y2MgSe4", "space_group": "Fd-3m", "property": "vacancy", "of": {"defect": "Se vacancy", "charge": 0}, "method": {"name": "r²SCAN+rVV10 supercell, relaxed in a fixed cell", "program": "dft", "known_error": "In 25 pure metals the vacancy's energy was 0.3 eV from the measured one on average and up to 1.1 eV off, and five vacancies other than O's in compounds with a gap were 0.2 to 1.1 eV too low; no alloy or metallic compound was checked, and of magnetic compounds only two oxides, whose O vacancies were 0.3 and 0.9 eV too high."}, "notes": ["It is in a supercell of 70 atoms that repeats every 11.6 Å.", "In the compound the chemical potential of Se is at most its element's, and wherever it is lower, the vacancy costs less by as much.", "Only the neutral defect was calculated, though in a crystal with a gap a charged one may cost less.", "The remaining notes are on the crystal's structure and ground state.", "The gap in r²SCAN+rVV10 is typically 20 to 30% too narrow, by our tests."], "structure": {"origin_choice": 2, "cell": {"a": 11.588}, "sites": [["Y", "16c", 0, 0, 0], ["Mg", "8b", 0.375, 0.375, 0.375], ["Se", "32e", 0.2459, 0.2459, 0.2459]], "relaxed_in": "r²SCAN+rVV10", "starting_structure": "a calculated one from the Materials Project"}, "values": {"formation_energy_with_its_atom_put_in_its_element_eV": 4.75, "the_same_with_no_atom_moved_eV": 4.91, "element_as": "trigonal Se (space group P3_121)", "change_of_net_moment_muB": 0.0}, "ground_state": {"method": "r²SCAN+rVV10", "program": "dft", "energy_above_hull_meV_per_atom": 7, "magnetic_order": "none"}, "notes_on_the_results": {"notes": ["Relaxing moves the nearest atoms: 1 Mg by 0.63 Å inwards; 3 Y by 0.02 Å inwards.", "The crystal's gap in r²SCAN+rVV10 is 1.77 eV, and the vacancy leaves 2.0 electrons in it, about 1.2 eV above the valence band.", "A learned potential (PET-OMat) gave DFT its first guess. It also pushed the atoms around this vacancy to look for other minima, and the lowest that it reached in that way led DFT to the same energy as another starting structure. From the undistorted crystal, DFT reached the same energy."]}, "run_times": {"this_property": ["The learned potential PET-OMat, relaxations of a supercell with a vacancy (69 atoms, 1 defect position): 42 s on 16 vCPUs (AMD EPYC).", "r²SCAN+rVV10 relaxation in a fixed cell, 4 runs (3 k-points): from 27 s (69 atoms, 6 steps) to 74 s (69 atoms, 11 steps) on 16 vCPUs (AMD EPYC), summing to 2.9 min.", "r²SCAN+rVV10 single point, 8 runs (69 atoms): from 20 s (3 k-points) to 1.9 min (3×3×3 k-mesh) on 16 vCPUs (AMD EPYC), summing to 8.4 min.", "r²SCAN+rVV10 single point, 2 runs (14 atoms): 6 s (15 k-points) and 17 s (135 k-points) on 4 vCPUs (AMD EPYC).", "Together these used 3.2 vCPU-hours.", "Its runs, timed or not, include those on the perfect crystal, but not any shared ones behind its element's energy."]}}